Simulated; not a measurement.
{"title": "Diffusion of Si through ZrC, by Zr vacancies", "series": ["Guests in ZrC, on the Zr site", "Si in conducting carbides, on a metal's site"], "method": "Plane-wave PAW DFT in our DFT code, in a neutral periodic cell of the ideal crystal, of fixed size, at 0 K, with no zero-point energy or spin–orbit coupling. The learned potentials PET-MAD-S 1.6 and PET-OMat-S 1.0 proposed starting structures, and give none of the values. r²SCAN relaxed them with quicker settings: a 2×2×2 k-mesh, a smearing of 0.2 eV, coarser grids, larger cores for a host's late metals, and plane waves that fade out around 390 eV. r²SCAN's energies are single points at those structures, on a 5×5×5 mesh (interpolated from a coarser one) with that cutoff at 390 eV and a search for lower electronic and magnetic states, and are extrapolated from a smearing of 0.1 eV to none. PBEsol, RPBE and optB86b-vdW gave single points on the coarse mesh, with spin only where r²SCAN has moments and with those structures stretched to each one's own lattice, and take r²SCAN's correction for the mesh. ", "search": "As the barrier was high, each potential led a search of its own. In the one that is kept, the potential found 98 forms and tried 319 paths between them. Over both, r²SCAN made 110 relaxations, screened the saddles that could matter by single points, and made 82 climbing-image elastic bands, from bent starts. No saddle's vibrations were calculated. The search allows one vacancy, within 6.0 Å of the guest, and at most one host atom on a wrong site, so it leaves out clusters of vacancies. This is diffusion through the perfect lattice, while in a real film grain boundaries are often much faster.", "definitions": "The migration barrier is the highest saddle of the lowest path found on which the guest can travel without end, over the defect's lowest form. The pair has to travel as a whole, so the vacancy must also get round the guest, or leave it and come back. A binding energy is positive where the two attract. The activation energies are the highest saddle over the lone guest on its site, with and without the cost of making the vacancy, and hold at low temperature while few guests are paired. But where a vacancy costs less than the binding energy, most guests on these sites are paired in equilibrium, so the one with equilibrium vacancies counts from the pair, and equals the migration barrier. Clusters aren't allowed for. A guest that prefers another sort of site has to pay that difference too. A removed host atom goes to a reservoir at either of two limits. Each is where the host meets that pure element (hexagonal close-packed Zr; diamond) or, if that comes first, where the other element's vacancies cost nothing. Each method has its own limits, which are named as in r²SCAN. These are outer bounds, which ignore antisites, the host's other compounds and any that the guest would form. A relaxation volume is by how much the defect would swell a free crystal, and directions are on the conventional cell's three axes.", "known_errors": "Against measurements, the main method's activation energies with equilibrium vacancies, taken at a pure element's chemical potential or midway between the two and not at these records' narrower limits, were 51% off on average (2.25 eV, and at worst 101% too high, for Mo in MoSi₂) for 10 cases in TiC, ZrC, NbC, NiAl, MoSi₂, TiSi₂, CoSi₂ and TiN, and 9 were too high. That misses our mark for the values. The other functionals erred alike. The cell's size and the search's limits explain a part. The rest, which wasn't tested, is probably that real samples are off stoichiometry, and diffuse by clusters of defects or along boundaries. So diffusion in a real film may be many decades faster. The barrier wasn't checked apart from the other terms. In tests, a final mesh 1.6 times as dense moved 9 barriers by 0.01 eV on average (0.4% of their size, and 0.03 eV at most), and 21 vacancies' formation energies by 0.03 eV on average (1.4% of their size, and 0.13 eV at most). Cells of twice the size moved 14 barriers by 0.09 eV on average (3.0% of their size, and 0.39 eV at most), and 12 vacancies' formation energies by 0.07 eV on average (2.3% of their size, and 0.29 eV at most). VASP in our DFT code's place moved 7 barriers by 0.01 eV on average (0.3% of their size, and 0.02 eV at most), and 4 vacancies' formation energies by 0.01 eV on average (0.3% of their size, and 0.02 eV at most). The search can miss a lower path or form. Of 53 routes that a test searched again, twice as hard and with other potentials, 4 ended with a saddle or a resting form over 0.1 eV lower, and 2 with one that much higher, by up to 23% of the barrier. Binding energies are less sure in proportion. The denser mesh moved 7 of them by 0.03 eV on average (9% of their size, and 0.06 eV at most), and the larger cells moved 10 by 0.04 eV (10%, and 0.14 eV at most).", "host": {"name": "ZrC", "structure": "rock salt", "space_group": "Fm-3m (225)", "r²SCAN lattice constants, Å": [4.712, 4.712, 4.712], "r²SCAN bulk modulus, GPa": 230, "supercell": "128 sites, at least 13.33 Å from their images", "formation energy, eV per atom": {"r²SCAN": -1.06, "PBEsol": -0.93, "RPBE": -0.92, "optB86b-vdW": -0.99}, "r²SCAN mean Bader charges, e": {"Zr": 2.0, "C": -2.0}, "r²SCAN chemical potentials, in eV from the pure elements'": {"Zr-rich (where C vacancies cost nothing)": {"Zr": -0.98, "C": -1.14}, "C-rich": {"Zr": -2.13, "C": 0.0}}}, "values": {"migration barrier, eV": {"r²SCAN": 4.66, "PBEsol": 4.61, "RPBE": 4.42, "optB86b-vdW": 4.47}, "vacancy's formation energy, eV": {"against pure Zr": {"r²SCAN": 8.07, "PBEsol": 7.75, "RPBE": 7.06, "optB86b-vdW": 8.17}, "Zr-rich (where C vacancies cost nothing)": {"r²SCAN": 7.08, "PBEsol": 6.85, "RPBE": 6.09, "optB86b-vdW": 7.38}, "C-rich": {"r²SCAN": 5.94, "PBEsol": 5.88, "RPBE": 5.21, "optB86b-vdW": 6.19}}, "activation energy with equilibrium vacancies, eV": {"Zr-rich (where C vacancies cost nothing)": {"r²SCAN": 9.19, "PBEsol": 9.31, "RPBE": 8.25, "optB86b-vdW": 9.57}, "C-rich": {"r²SCAN": 8.04, "PBEsol": 8.34, "RPBE": 7.38, "optB86b-vdW": 8.39}}, "the lone vacancy": "It rebuilds itself, which gains 1.78 eV in r²SCAN with the quicker settings. Empty or shared sites: Zr, C, C. An atom of C lies off the sites, 1.35 Å from an atom of C. An atom of C lies off the sites, 1.35 Å from an atom of C.", "binding energy of the lowest pair, eV": {"r²SCAN": 2.55, "PBEsol": 2.15, "RPBE": 2.26, "optB86b-vdW": 2.27}, "activation energy at a fixed concentration of vacancies, eV": {"r²SCAN": 2.1, "RPBE": 2.16}, "the path's highest hop that moves the guest": {"in which": "the guest moves 3.71 Å", "its top over the lowest pair, eV": {"r²SCAN": 2.97, "PBEsol": 2.69, "RPBE": 2.64, "optB86b-vdW": 2.6}}, "directions": "That barrier is for travel in all three dimensions."}, "rates": {"about": "Each is log₁₀ of a rate in s⁻¹, as ν exp(−E/kT) with that functional's energy. ν is 4.3 THz, the frequency in a sine-shaped well of the limiting hop's r²SCAN height, length and mass. That leaves out the entropy and the number of equivalent hops, which can add two or more decades, and an error of 0.1 eV is 0.75 decades at 400 °C.", "one pair's passages over the highest saddle": {"100 °C": {"r²SCAN": -50.3, "PBEsol": -49.6, "RPBE": -47.1, "optB86b-vdW": -47.7}, "400 °C": {"r²SCAN": -22.2, "PBEsol": -21.9, "RPBE": -20.5, "optB86b-vdW": -20.8}, "800 °C": {"r²SCAN": -9.2, "PBEsol": -9.0, "RPBE": -8.1, "optB86b-vdW": -8.3}}}, "the lowest form, in r²SCAN": {"form": "The guest lies off the sites, 0.7 Å from the nearest. Empty or shared sites: Zr (0.7 Å from the guest), C (2.8 Å from the guest), C (2.8 Å from the guest), Zr (3.9 Å from the guest). An atom of C (1.8 Å from the guest) lies off the sites, 1.39 Å from an atom of C. An atom of C (4.5 Å from the guest) lies off the sites, 1.34 Å from an atom of C.", "guest's nearest atoms' distances, Å": {"C": [1.84, 1.91, 1.93, 1.97]}, "guest's Bader charge, e": 2.72, "guest's Bader volume, Å³": 5.0, "guest's moment, μB": 0.02, "relaxation volume, Å³": 3.0, "atoms around the guest (x y z from it, Å)": "C -1.47 0.99 -0.48; C 1.81 0.44 -0.43; C -0.35 -1.86 -0.39; C -0.32 0.37 1.91; C -2.75 0.46 -0.43; Zr -0.37 -1.97 1.99; Zr 2.00 -1.97 -0.41; Zr 2.00 0.43 1.98; Zr -2.72 0.44 1.96; Zr -2.74 -1.98 -0.41; C 2.00 -1.94 1.96; Zr -0.37 -2.03 -2.76; Zr -0.39 2.78 2.04; Zr 2.05 2.78 -0.39; Zr 2.07 0.38 -2.79"}, "the highest saddle, in r²SCAN": {"on a hop in which": "an atom of Zr moves 3.42 Å", "guest's nearest atoms' distances, Å": {"C": [1.88, 1.92, 1.94, 1.96]}, "guest's Bader charge, e": 2.71, "guest's Bader volume, Å³": 5.1, "guest's moment, μB": 0.0, "relaxation volume, Å³": 6.3, "atoms around the guest (x y z from it, Å)": "C -1.78 0.43 -0.38; C 1.47 0.90 -0.86; C 0.33 0.32 1.89; C 0.32 -1.89 -0.39; C 2.74 0.35 -0.41; Zr -2.04 0.35 1.97; Zr -2.02 -2.00 -0.46; Zr 0.33 -2.05 1.99; C 1.41 2.00 -1.84; Zr 2.68 -2.04 -0.39; Zr 2.71 0.33 2.02; Zr 0.33 2.68 2.10; C -2.03 -2.01 1.96; Zr 0.28 -2.12 -2.77"}, "path": {"about": "Energies here are r²SCAN's with the quicker settings, over form A, which is the lowest with the final ones. These hops can be repeated without end, and each round advances the guest by 2.36 Å along [0 1 0] on average.", "forms": {"A": {"energy, eV": 0.0, "form": "The guest lies off the sites, 0.7 Å from the nearest. Empty or shared sites: Zr (0.7 Å from the guest), C (2.8 Å from the guest), C (2.8 Å from the guest), Zr (3.9 Å from the guest). An atom of C (1.8 Å from the guest) lies off the sites, 1.39 Å from an atom of C. An atom of C (4.5 Å from the guest) lies off the sites, 1.34 Å from an atom of C."}, "B": {"energy, eV": 0.63, "form": "The guest lies off the sites, 0.74 Å from the nearest. Empty or shared sites: Zr (0.7 Å from the guest), C (2.1 Å from the guest), C (2.9 Å from the guest), Zr (3.5 Å from the guest). An atom of C (1.9 Å from the guest) lies off the sites, 1.59 Å from an atom of C. An atom of C (4.0 Å from the guest) lies off the sites, 1.34 Å from an atom of C."}, "C": {"energy, eV": 0.51, "form": "The guest lies off the sites, 0.72 Å from the nearest. Empty or shared sites: Zr (0.7 Å from the guest), C (2.1 Å from the guest), C (2.9 Å from the guest), Zr (3.5 Å from the guest). An atom of C (1.8 Å from the guest) lies off the sites, 1.39 Å from an atom of C. An atom of C (4.0 Å from the guest) lies off the sites, 1.34 Å from an atom of C."}, "D": {"energy, eV": 0.49, "form": "The guest lies off the sites, 0.72 Å from the nearest. Empty or shared sites: Zr (0.7 Å from the guest), C (2.1 Å from the guest), C (2.9 Å from the guest), Zr (3.5 Å from the guest). An atom of C (1.8 Å from the guest) lies off the sites, 1.39 Å from an atom of C. An atom of C (4.2 Å from the guest) lies off the sites, 1.34 Å from an atom of C."}, "E": {"energy, eV": 0.59, "form": "The guest lies off the sites, 0.74 Å from the nearest. Empty or shared sites: Zr (0.7 Å from the guest), C (2.1 Å from the guest), C (2.9 Å from the guest), Zr (3.5 Å from the guest). An atom of C (1.9 Å from the guest) lies off the sites, 1.6 Å from an atom of C. An atom of C (4.2 Å from the guest) lies off the sites, 1.34 Å from an atom of C."}, "F": {"energy, eV": 0.02, "form": "The guest lies off the sites, 0.72 Å from the nearest. Empty or shared sites: Zr (0.7 Å from the guest), C (2.8 Å from the guest), C (2.9 Å from the guest), Zr (4.0 Å from the guest). An atom of C (1.8 Å from the guest) lies off the sites, 1.38 Å from an atom of C. An atom of C (4.7 Å from the guest) lies off the sites, 1.34 Å from an atom of C."}, "G": {"energy, eV": 0.57, "form": "The guest is on a site of Zr, 0.63 Å from its centre. Empty or shared sites: C (2.8 Å from the guest), C (2.8 Å from the guest), Zr (3.9 Å from the guest). An atom of C (1.9 Å from the guest) lies off the sites, 1.42 Å from an atom of C. An atom of C (3.1 Å from the guest) lies off the sites, 1.33 Å from an atom of C."}, "H": {"energy, eV": 2.94, "form": "The guest is on a site of Zr, 0.66 Å from its centre. Empty or shared sites: C (2.8 Å from the guest), C (2.8 Å from the guest), Zr (3.4 Å from the guest). An atom of C (1.9 Å from the guest) lies off the sites, 1.42 Å from an atom of C. An atom of C (2.9 Å from the guest) lies off the sites, 1.42 Å from an atom of C."}, "I": {"energy, eV": 1.58, "form": "The guest lies off the sites, 0.72 Å from the nearest. Empty or shared sites: Zr (0.7 Å from the guest), C (2.8 Å from the guest), Zr (3.4 Å from the guest). An atom of C (1.8 Å from the guest) lies off the sites, 1.56 Å from an atom of C."}}, "hops": [{"from": "A", "to": "B", "in which": "an atom of C moves 0.91 Å and the guest moves 0.76 Å", "top, eV": 0.7}, {"from": "B", "to": "C", "in which": "an atom of C moves 0.71 Å", "top, eV": 0.71}, {"from": "C", "to": "D", "in which": "the guest moves 0.79 Å", "top, eV": 0.66}, {"from": "D", "to": "E", "in which": "an atom of C moves 0.71 Å", "top, eV": 0.69}, {"from": "E", "to": "E", "in which": "the guest moves 3.71 Å", "top, eV": 2.92}, {"from": "E", "to": "F", "in which": "an atom of C moves 0.88 Å and the guest moves 0.77 Å", "top, eV": 0.67}, {"from": "F", "to": "G", "in which": "an atom of C moves 1.81 Å", "top, eV": 1.64}, {"from": "G", "to": "H", "in which": "an atom of Zr moves 3.42 Å", "top, eV": 4.64}, {"from": "H", "to": "I", "in which": "an atom of C moves 1.8 Å", "top, eV": 3.25}, {"from": "I", "to": "I", "in which": "an atom of C moves 1.49 Å", "top, eV": 1.69}, {"from": "I", "to": "H", "in which": "an atom of C moves 1.8 Å", "top, eV": 3.25}, {"from": "H", "to": "G", "in which": "an atom of Zr moves 3.42 Å", "top, eV": 4.64}, {"from": "G", "to": "F", "in which": "an atom of C moves 1.81 Å", "top, eV": 1.64}, {"from": "F", "to": "E", "in which": "an atom of C moves 0.88 Å and the guest moves 0.77 Å", "top, eV": 0.67}, {"from": "E", "to": "D", "in which": "an atom of C moves 0.71 Å", "top, eV": 0.69}, {"from": "D", "to": "C", "in which": "the guest moves 0.79 Å", "top, eV": 0.66}, {"from": "C", "to": "B", "in which": "an atom of C moves 0.71 Å", "top, eV": 0.71}, {"from": "B", "to": "A", "in which": "an atom of C moves 0.91 Å and the guest moves 0.76 Å", "top, eV": 0.7}]}, "run_times": ["r²SCAN relaxation of the perfect supercell, in our DFT code (128 atoms): 56 s on 16 vCPUs (AMD EPYC).", "r²SCAN single points at the full cutoff, on the fine mesh with a search for lower electronic states, and on the coarse mesh, in our DFT code, 2 runs (128 atoms): 565 to 667 s each on 16 vCPUs (AMD EPYC).", "single points in PBEsol, RPBE, optB86b-vdW, in our DFT code, 2 runs (128 atoms): 83 to 167 s each on 8 vCPUs (AMD EPYC, Intel Xeon).", "relaxations of a reference crystal or molecule in each functional, in our DFT code, 8 runs (2 to 8 atoms): 4 to 13 s each on 8 vCPUs (AMD EPYC).", "a search for forms and paths with the learned potential PET-OMat-S 1.0, which only proposes structures (127 atoms): 5,854 s on 8 vCPUs (AMD EPYC).", "a stretch of the search for the lowest path, which is many r²SCAN relaxations and elastic bands, in our DFT code, 8 runs (127 atoms): 1,039 to 3,517 s each on 16 vCPUs (AMD EPYC, Intel Xeon).", "a search for forms and paths with the learned potential PET-MAD-S 1.6, which only proposes structures (127 atoms): 6,364 s on 8 vCPUs (Intel Xeon).", "a stretch of the search for the lowest path, which is many r²SCAN relaxations and elastic bands, in our DFT code (127 atoms): 1,175 s on one H100.", "r²SCAN single points at the full cutoff, on the fine mesh with a search for lower electronic states, and on the coarse mesh, in our DFT code, 6 runs (127 atoms): 31 to 60 s each on one H100.", "single points in PBEsol, RPBE, optB86b-vdW, in our DFT code, 2 runs (127 atoms): 12 to 59 s each on one H100.", "single points in HSE06, in our DFT code (127 atoms): 69 s on one H100.", "a search for single sites' forms with the learned potential PET-OMat-S 1.0, which only proposes structures, 2 runs (127 to 128 atoms): 127 to 346 s each on 4 vCPUs (AMD EPYC).", "r²SCAN relaxations of one site, in our DFT code, 2 runs (127 to 128 atoms): 249 to 669 s each on 8 vCPUs (AMD EPYC, Intel Xeon)."]}